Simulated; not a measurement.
{"formula": "LiScNiSn", "space_group": "F-43m", "property": "band gap", "method": {"name": "HSE06, without phonons or spin–orbit coupling, but for the values that name the coupling", "program": "dft", "known_error": "In our tests on eight compounds of Cr, Fe, Co or Ni without moments, HSE06's gap was always wider than the measured one, by 0.5 to 2.3 eV, about as much as it lay above plain r²SCAN's."}, "notes": ["HSE06's band edges were sought on its k-mesh, at points where the ground state's bands lie at or near their edges, and where its own levels pointed to a narrower gap. So a place that symmetry doesn't fix is usually taken from those bands, and is only rough.", "The change that spin–orbit coupling makes to the gap is from HSE06 made self-consistent with it.", "Coordinates of k are in the reciprocal axes of the conventional cell."], "values": {"band_gap_eV": 0.61, "gap_type": "indirect", "valence_top_at": "near k = (0.22, 0.22, 0)", "conduction_bottom_at": "near k = (0.67, 0, 0)", "least_direct_gap_eV": 1.13, "least_direct_gap_at": "near k = (0.28, 0.26, 0)", "band_gap_with_spin_orbit_eV": 0.61, "least_direct_gap_with_spin_orbit_eV": 1.1}, "structure": {"cell": {"a": 6.289}, "sites": [["Li", "4a", 0, 0, 0], ["Sc", "4c", 0.25, 0.25, 0.25], ["Ni", "4b", 0.5, 0.5, 0.5], ["Sn", "4d", 0.75, 0.75, 0.75]], "relaxed_in": "r²SCAN", "starting_structure": "a calculated one from the Open Quantum Materials Database"}, "ground_state": {"method": "r²SCAN", "program": "dft", "energy_above_hull_meV_per_atom": 0, "band_gap_eV": 0.54, "band_gap_with_spin_orbit_eV": 0.54, "magnetic_order": "none"}, "run_times": {"this_property": ["HSE06 single point with band energies, 2 runs (4 atoms): 9 s (6×6×6 k-mesh, bands at 3 k-points) and 9 s (4×4×4 k-mesh, bands at 4 k-points) on 16 vCPUs.", "HSE06+SOC single point with band energies (4 atoms, 4×4×4 k-mesh, bands at 4 k-points): 27 s on 16 vCPUs (AMD EPYC).", "Together these used 12 vCPU-minutes."]}}